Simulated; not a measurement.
{"reaction": "[Cu(H₂O)₆]²⁺ + C₄H₂O₄²⁻ ⇌ [Cu(C₄H₂O₄)(H₂O)₃] + 3 H₂O", "what": "Binding of C₄H₂O₄²⁻, to give Cu(II) with 1 × maleate, at a net charge of 0", "ligand": {"name": "maleate", "as_a_neutral_molecule": "C₄H₄O₄", "SMILES_without_its_movable_protons,_and_with_its_donors_numbered": "[O-:1]C(=[O:2])/C=C\\C([O-:3])=[O:4]"}, "about": "An equilibrium in water at 25 °C and infinite dilution, of the sort that decides what wet etches, cleans and polishes dissolve and keep in solution. A complex here has one central atom, and is given in its lowest form found, with whatever number of bound waters that has. Ions and ligands are crossed to fill series, so many of these species would really precipitate, polymerise or react further, or form too slowly to be seen, and none of that is considered.", "series": ["Binding of C₄H₂O₄²⁻, to give M(II) with 1 × maleate, at a net charge of 0", "Binding of L, with a charge of −2, to give Cu(II) with 1 × L, at a net charge of 0", "Binding of C₄H₂O₄²⁻, to give Cu(II) with n × maleate, at a net charge of +2 − 2n"], "method": {"solvent": "There are two models of the water, both inside a continuum. The fuller one gives each solute 12 explicit outer waters, beyond any that are bound to its centre. The other has no outer waters. The continuum has no hydrogen bonds, and hydrates small or highly charged ions too weakly, so without outer waters a reaction that neutralises charge is often too favourable by many powers of ten.", "structures": "The learned potential OrbMol-v2, with a cheap continuum and corrections from DFT, searched the number of bound waters, the donors, the protons' places, the shape and the conformation. The lowest forms were then relaxed in B3LYP-D4 by PySCF, in C-PCM water with SMD's radii, with def2-SVP on H to F, def2-TZVP on heavier atoms (less the main groups' f functions), and diffuse functions on N, chalcogens and halogens. They were ranked by their free energy in ωB97M-V, the main method, less 8 kJ/mol for each bound water, which is our estimate of its gain from outer waters. The lowest was given outer waters, as were any close second and any likely form with one or two more bound waters, which may last only among outer ones. The lowest of those was then taken, by that method and the potential's vibrations, or by DFT's own where those were in doubt. It's used in every method. The model with no outer waters uses the form from which that cluster was begun, which needn't be its own lowest. Except under its clusters, a species is described below as it is with no outer waters.", "outer_waters": "The learned potential searched about 250 arrangements of the outer waters on that form, and B3LYP-D4 relaxed the whole of the likeliest cluster in which the solute keeps its protons and ligands. Its vibrations are from one-sided differences of DFT's forces, less the potential's estimate of their anharmonic error. A solute X has the chemical potential of X(H₂O)₁₂, less that of (H₂O)₁₂ at a twelfth of the liquid's concentration. One minimum so stands for the liquid's many arrangements. Bound waters may come off as it relaxes, which leaves more than 12 outer ones, and those further ones are subtracted at water's own chemical potential. The solute's conformation isn't searched again among the waters, so it may keep an inner hydrogen bond that they would really open. A free ligand, or an ion with only water's ligands, usually has the mean of two or three independent searches. Any CCSD(T) value with outer waters is ωB97M-V's, plus what CCSD(T) changes in the reaction without them, in which each proton is for this counted as H₃O⁺ less H₂O. There is none if a species has another form among the waters.", "free_energies": "All methods share the terms for nuclear motion: a rigid rotor with B3LYP-D4's unscaled harmonic vibrations, from differences of its forces, with Grimme's free-rotor entropy for modes under about 100 cm⁻¹. Small imaginary wavenumbers, which waters' nearly free turns often give, count as real. The terms include the spin's multiplicity and the symmetry number, which for a complex and its clusters is that of its donors on the nearest ideal polyhedron, halved if it's chiral and its ligand isn't. A linear complex has the whole molecule's, if that is larger. Other forms, conformers and orbital degeneracy aren't counted. Solutes are at 1 mol/L, and water is the pure liquid.", "energies": "Final energies are single points by PySCF, in the def2-TZVPD basis with density fitting, in SMD's continuum of water at 25 °C, with SMD18's radii for Br and I and at least 2 Å for each metal. Elements past Kr have def2's scalar-relativistic core potentials, and there is no other relativity, no spin–orbit coupling and no counterpoise correction. The second continuum is C-PCM, with 1.2 times the van der Waals radii (1.32 Å for H, and at least 2.4 Å for metals) and no surface tensions. The values in a vacuum are on the same structures. There most ions with two or more negative charges don't bind their last electrons, which only the basis holds in. Open shells are unrestricted. Several fillings of the centre's open shell were tried where its levels lie close.", "water": "With outer waters, a water molecule's chemical potential is the step from (H₂O)₁₂ to (H₂O)₁₃, by the means of about 16 searches of each. Without them, it's that of one molecule in the continuum, at 55.34 mol/L.", "properties": "Charges, spins and Wiberg's bond orders are of ωB97M-V's orbitals in SMD, in intrinsic atomic orbitals that are built on the free atoms' Hartree–Fock orbitals. The frontier levels are that calculation's too, where the lowest empty one is often a diffuse state, and the dipole is about the centre of mass.", "tests": "Of 464 species that were searched again with twice the starts, 13 came out over 14 kJ/mol lower with outer waters, which is 2.5 powers of ten in a constant, and 13 as much higher. The largest fall was 25 kJ/mol. Of 925 searches of outer waters on ions that had several, 1 ended over 25 kJ/mol above their middle one, or the lower of two. Such a stray is left out, but wouldn't be noticed in a complex with a ligand, which nearly always has only one. In 189 reactions with no outer waters, ωB97M-V/def2-QZVPPD was 2.9 kJ/mol from the main method on average (4.2% of their free energies' mean size). In 189 reactions with no outer waters, ωB97M-V by Psi4 was 0.9 kJ/mol from the main method on average (1.3% of their free energies' mean size).", "runs": "The runs below include those on rival forms, whose warnings needn't apply to the forms that are used."}, "results": [{"model": "with 12 outer waters", "equation": "[Cu(H₂O)₆]²⁺ + C₄H₂O₄²⁻ ⇌ [Cu(C₄H₂O₄)(H₂O)₃] + 3 H₂O", "known_error": "Against 553 binding constants that were measured, or follow from measured constants, ωB97M-V's values with 12 outer waters were 2.5 powers of ten off on average (50% of their mean size), with a mean error of +1.8. The other methods' average misses were: PBE0-D3(BJ) 3.3, r²SCAN-D4 2.9, CCSD(T) 2.5 (on 131). Between like-charged cases that differ only in the ion or the ligand, the 2741 changes were off by 67% of their measured mean size, and 92% of the 1754 of a power of ten or more had the right sign. Within one oxidation state, the 2708 changes were off by 67% of their measured mean size, and 92% of the 1736 of a power of ten or more had the right sign. The check of ωB97M-V, whose marks were 2 powers of ten, 50% and 85%, was missed. For the 172 with a ligand that we class, like this one, as binding by two donors, the mean error was +2.3, with a standard deviation of 1.8. For the 77 with this case's charges, the mean error was +2.1, with a standard deviation of 2.1. For the 59 with this ion, the mean error was +2.8, with a standard deviation of 2.0. For the 2 with this ligand, the mean error was +2.3.", "scatter": "Independent searches of one solute's outer waters scatter by about 6 kJ/mol, which here is a standard deviation of about 1.3 in the value.", "log₁₀ K of binding": {"ωB97M-V": 5.7, "PBE0-D3(BJ)": 7.9, "r²SCAN-D4": 7.0}, "agreement": "The 3 methods agree in sign, and span 2.2, or 39% of ωB97M-V's value. They share the structures and the model of the water, whose errors aren't in that spread."}, {"model": "with no outer waters", "equation": "[Cu(H₂O)₆]²⁺ + C₄H₂O₄²⁻ ⇌ [Cu(C₄H₂O₄)(H₂O)₃] + 3 H₂O", "known_error": "Against 553 binding constants that were measured, or follow from measured constants, ωB97M-V's values with no outer waters were 9.3 powers of ten off on average (185% of their mean size), with a mean error of +9.3. The other methods' average misses were: PBE0-D3(BJ) 10.0, r²SCAN-D4 10.1, LC-ωPBE-D3(BJ) 10.4, CCSD(T) 9.1 (on 188). Between like-charged cases that differ only in the ion or the ligand, the 2741 changes were off by 121% of their measured mean size, and 93% of the 1754 of a power of ten or more had the right sign. Within one oxidation state, the 2708 changes were off by 120% of their measured mean size, and 93% of the 1736 of a power of ten or more had the right sign. The check of ωB97M-V, whose marks were 2 powers of ten, 50% and 85%, was missed. For the 172 with a ligand that we class, like this one, as binding by two donors, the mean error was +9.8, with a standard deviation of 4.6. For the 77 with this case's charges, the mean error was +10.2, with a standard deviation of 3.4. For the 59 with this ion, the mean error was +9.6, with a standard deviation of 5.4. For the 2 with this ligand, the mean error was +9.7.", "log₁₀ K of binding": {"ωB97M-V": 16.0, "PBE0-D3(BJ)": 17.2, "r²SCAN-D4": 18.1, "LC-ωPBE-D3(BJ)": 18.2}, "agreement": "The 4 methods agree in sign, and span 2.2, or 14% of ωB97M-V's value. They share the structures and the model of the water, whose errors aren't in that spread.", "in_another_continuum": {"ωB97M-V in C-PCM": 23.0}}], "free_energy's_parts_kJ_per_mol": {"ωB97M-V energy in a vacuum": -1536.1, "ωB97M-V SMD solvation": 1478.4, "B3LYP-D4 nuclear motion, with spin and symmetry": -33.8, "total with no outer waters": -91.5, "ωB97M-V change to the model with outer waters": 58.7, "total with 12 outer waters": -32.8}, "species": [{"species": "[Cu(H₂O)₆]²⁺", "spin": "doublet", "spins_tried": ["doublet"], "ωB97M-V_⟨S²⟩": 0.751, "coordination_number": 6, "shape": "octahedral", "bonds_to_the_centre": [{"donor": "H₂O", "B3LYP-D4_lengths_Å": [2.022, 2.025, 2.027, 2.028, 2.302, 2.309], "ωB97M-V_bond_orders": [0.18, 0.18, 0.18, 0.18, 0.07, 0.07]}], "ωB97M-V_charges_e": {"Cu": 1.49, "H₂O, on average": 0.09}, "ωB97M-V_spin_on_the_centre": 0.81, "most_positive_proton": {"on": "O", "ωB97M-V_charge_e": 0.442, "B3LYP-D4_bond_length_Å": 0.973}, "ωB97M-V_levels_eV": {"highest filled": -11.1, "lowest empty": -1.126}, "ωB97M-V_dipole_D": 3.8, "ωB97M-V_SMD_solvation_energy_kJ_per_mol": -919.8, "B3LYP-D4_zero_point_energy_kJ_per_mol": 385.2, "B3LYP-D4_symmetric_stretch_of_the_bonds_to_the_centre_cm⁻¹": 373, "symmetry_number": 24, "searched": {"relaxations by the learned potential": 264, "constitutions ranked by DFT": 8, "forms that DFT began to relax": 6}, "other_forms": [{"form": "[Cu(H₂O)₅]²⁺", "spin": "doublet", "shape": "square pyramidal", "donors": {"H₂O": 5}, "free_energy_above_it_with_no_outer_waters_kJ_per_mol": {"ωB97M-V": 5.5, "PBE0-D3(BJ)": 2.9, "r²SCAN-D4": 5.8, "LC-ωPBE-D3(BJ)": -0.2}}, {"form": "[Cu(H₂O)₄]²⁺", "spin": "doublet", "shape": "square planar", "donors": {"H₂O": 4}, "free_energy_above_it_with_no_outer_waters_kJ_per_mol": {"ωB97M-V": 33.1, "PBE0-D3(BJ)": 29.0, "r²SCAN-D4": 35.6, "LC-ωPBE-D3(BJ)": 23.6}}], "its_clusters_with_outer_waters": [{"hydrogen_bonds_given_to_the_outer_waters": 12, "hydrogen_bonds_taken_from_them": 5, "ωB97M-V_charge_on_them_e": 0.58, "B3LYP-D4_bonds_to_the_centre_Å": {"H₂O": [2.018, 2.023, 2.03, 2.035, 2.403, 2.435]}, "ωB97M-V_chemical_potential_less_that_with_no_outer_waters_kJ_per_mol": -25.5}, {"hydrogen_bonds_given_to_the_outer_waters": 12, "hydrogen_bonds_taken_from_them": 4, "ωB97M-V_charge_on_them_e": 0.6, "B3LYP-D4_bonds_to_the_centre_Å": {"H₂O": [1.963, 1.994, 2.066, 2.082, 2.33, 2.508]}, "ωB97M-V_chemical_potential_less_that_with_no_outer_waters_kJ_per_mol": -27.8}, {"hydrogen_bonds_given_to_the_outer_waters": 12, "hydrogen_bonds_taken_from_them": 4, "ωB97M-V_charge_on_them_e": 0.62, "B3LYP-D4_bonds_to_the_centre_Å": {"H₂O": [2.004, 2.019, 2.022, 2.033, 2.425, 2.428]}, "ωB97M-V_chemical_potential_less_that_with_no_outer_waters_kJ_per_mol": -25.9}]}, {"species": "C₄H₂O₄²⁻", "spin": "singlet", "ωB97M-V_most_negative_donor's_charge_e": -0.79, "ωB97M-V_levels_eV": {"highest filled": -9.112, "lowest empty": 1.179}, "ωB97M-V_dipole_D": 7.71, "ωB97M-V_SMD_solvation_energy_kJ_per_mol": -893.0, "B3LYP-D4_zero_point_energy_kJ_per_mol": 148.7, "symmetry_number": 1, "searched": {"relaxations by the learned potential": 176, "constitutions ranked by DFT": 1, "forms that DFT began to relax": 2}, "its_clusters_with_outer_waters": [{"hydrogen_bonds_given_to_the_outer_waters": 0, "hydrogen_bonds_taken_from_them": 9, "ωB97M-V_charge_on_them_e": -0.61, "ωB97M-V_chemical_potential_less_that_with_no_outer_waters_kJ_per_mol": -40.2}, {"hydrogen_bonds_given_to_the_outer_waters": 0, "hydrogen_bonds_taken_from_them": 8, "ωB97M-V_charge_on_them_e": -0.58, "ωB97M-V_chemical_potential_less_that_with_no_outer_waters_kJ_per_mol": -35.7}, {"hydrogen_bonds_given_to_the_outer_waters": 0, "hydrogen_bonds_taken_from_them": 9, "ωB97M-V_charge_on_them_e": -0.61, "ωB97M-V_chemical_potential_less_that_with_no_outer_waters_kJ_per_mol": -31.8}]}, {"species": "[Cu(C₄H₂O₄)(H₂O)₃]", "spin": "doublet", "spins_tried": ["doublet"], "ωB97M-V_⟨S²⟩": 0.752, "coordination_number": 5, "shape": "square pyramidal", "opposite_each_other": ["H₂O and carboxyl O of C₄H₂O₄", "H₂O and carboxyl O of C₄H₂O₄"], "bonds_to_the_centre": [{"donor": "carboxyl O of C₄H₂O₄", "B3LYP-D4_lengths_Å": [1.935, 1.936], "ωB97M-V_bond_orders": [0.25, 0.25]}, {"donor": "H₂O", "B3LYP-D4_lengths_Å": [2.043, 2.046, 2.287], "ωB97M-V_bond_orders": [0.15, 0.15, 0.07]}], "ωB97M-V_charges_e": {"Cu": 1.43, "C₄H₂O₄": -1.65, "H₂O, on average": 0.07}, "ωB97M-V_spin_on_the_centre": 0.75, "most_positive_proton": {"on": "O", "ωB97M-V_charge_e": 0.439, "B3LYP-D4_bond_length_Å": 0.972}, "ωB97M-V_levels_eV": {"highest filled": -9.866, "lowest empty": -0.609}, "ωB97M-V_dipole_D": 21.29, "ωB97M-V_SMD_solvation_energy_kJ_per_mol": -242.0, "B3LYP-D4_zero_point_energy_kJ_per_mol": 350.3, "symmetry_number": 1, "searched": {"relaxations by the learned potential": 220, "constitutions ranked by DFT": 32, "forms that DFT began to relax": 9}, "other_forms": [{"form": "[Cu(C₄H₂O₄)(H₂O)₅]", "spin": "doublet", "shape": "octahedral", "donors": {"carboxyl O of C₄H₂O₄": 1, "H₂O": 5}, "free_energy_above_it_with_no_outer_waters_kJ_per_mol": {"ωB97M-V": 17.6, "PBE0-D3(BJ)": 20.0, "r²SCAN-D4": 16.4, "LC-ωPBE-D3(BJ)": 29.9}}, {"form": "[Cu(C₄H₂O₄)(H₂O)₂]", "spin": "doublet", "shape": "square planar", "donors": {"carboxyl O of C₄H₂O₄": 2, "H₂O": 2}, "free_energy_above_it_with_no_outer_waters_kJ_per_mol": {"ωB97M-V": 7.4, "PBE0-D3(BJ)": 4.5, "r²SCAN-D4": 7.1, "LC-ωPBE-D3(BJ)": 2.4}}], "B3LYP-D4_harmonic_wavenumbers_cm⁻¹": "38 62 65 70 89 101 124 146 158 161 178 182 211 214 224 261 320 336 350 365 380 428 456 482 493 594 631 652 666 681 738 851 859 918 984 1013 1205 1335 1417 1419 1577 1577 1585 1598 1605 1710 3169 3184 3739 3741 3759 3813 3814 3837", "B3LYP-D4_atoms_Å": "Cu 0.000 0.000 0.000; O -0.877 0.653 1.596; C -2.092 0.466 1.979; O -2.516 0.900 3.064; C -3.052 -0.317 1.132; C -3.256 -0.253 -0.195; C -2.581 0.617 -1.215; O -1.304 0.773 -1.204; O -3.305 1.150 -2.075; H -3.737 -0.933 1.722; H -4.097 -0.820 -0.607; O -0.513 -2.227 0.059; O 1.667 -0.295 1.148; O 1.228 -0.224 -1.617; H -1.461 -2.374 -0.089; H -0.071 -2.724 -0.648; H 1.438 -0.467 2.077; H 2.232 -1.039 0.876; H 0.722 -0.320 -2.441; H 1.824 -0.991 -1.584", "forms_compared_with_outer_waters": {"about": "Each is from its own search, and as DFT left it. Their free energies are by ωB97M-V and the learned potential's vibrations, and are unsure by about 10 kJ/mol. ", "forms": [{"form": "[Cu(C₄H₂O₄)(H₂O)₃]", "spin": "doublet", "shape": "square pyramidal", "donors": {"carboxyl O of C₄H₂O₄": 2, "H₂O": 3}, "free_energy_kJ_per_mol": 0}, {"form": "[Cu(C₄H₂O₄)(H₂O)₅]", "spin": "doublet", "shape": "octahedral", "donors": {"carboxyl O of C₄H₂O₄": 1, "H₂O": 5}, "free_energy_kJ_per_mol": 7}]}, "its_clusters_with_outer_waters": [{"hydrogen_bonds_given_to_the_outer_waters": 5, "hydrogen_bonds_taken_from_them": 6, "ωB97M-V_charge_on_them_e": 0.05, "B3LYP-D4_bonds_to_the_centre_Å": {"carboxyl O of C₄H₂O₄": [1.951, 1.962], "H₂O": [2.005, 2.011, 2.266]}, "ωB97M-V_chemical_potential_less_that_with_no_outer_waters_kJ_per_mol": -30.7}], "the_first_cluster's_B3LYP-D4_atoms_Å": "Cu 0.000 0.000 0.000; O -0.988 0.666 1.544; C -2.234 0.589 1.833; O -2.666 0.896 2.965; C -3.240 0.104 0.835; C -3.307 0.319 -0.490; C -2.384 1.098 -1.369; O -1.122 1.068 -1.205; O -2.908 1.768 -2.297; H -4.082 -0.415 1.301; H -4.198 -0.036 -1.015; O -0.941 -2.048 -0.236; O 1.375 -0.759 1.256; O 1.288 -0.092 -1.533; H -0.236 -2.712 -0.260; H -1.384 -2.109 -1.122; H 1.499 -0.256 2.105; H 2.265 -0.850 0.833; H 0.902 -0.385 -2.400; H 2.132 -0.562 -1.356; O 2.254 3.270 -0.210; H 1.701 3.095 0.589; H 1.631 3.230 -0.973; O -1.998 4.469 -2.340; H -2.232 4.871 -3.190; H -2.376 3.565 -2.380; O -0.695 0.745 4.884; H -1.402 0.863 4.201; H -0.743 1.539 5.437; O 1.672 0.621 3.556; H 0.837 0.633 4.098; H 2.384 0.361 4.160; O -1.057 1.730 -4.458; H -1.784 1.765 -3.798; H -0.376 2.298 -4.050; O 0.008 -0.681 -3.827; H 0.474 -1.060 -4.587; H -0.364 0.190 -4.135; O 3.571 -0.858 -0.316; H 4.286 -1.507 -0.397; H 3.992 0.045 -0.313; O 4.435 1.680 -0.364; H 3.624 2.256 -0.300; H 4.998 1.951 0.377; O -2.086 -2.024 -2.688; H -2.220 -2.887 -3.108; H -1.351 -1.598 -3.192; O -5.635 2.049 -2.638; H -5.714 2.614 -3.421; H -4.665 1.933 -2.512; O 0.451 3.067 -2.319; H -0.237 3.766 -2.334; H -0.041 2.300 -1.948; O 0.761 2.817 2.076; H 0.006 2.227 1.875; H 1.315 2.241 2.642"}], "run_times": ["a search by a learned potential (OrbMol-v2, with a cheap continuum), with single points by B3LYP-D4 in C-PCM water in PySCF, 3 runs (3 to 19 atoms): 18 to 197 s each on 8 vCPUs (AMD EPYC).", "relaxation of the likeliest forms by B3LYP-D4 in C-PCM water, in PySCF (19 atoms): 597 s on 8 vCPUs (AMD EPYC).", "a search by a learned potential (OrbMol-v2, with a cheap continuum), with single points and forces by B3LYP-D4 in C-PCM water in PySCF (19 atoms): 230 s on 8 vCPUs (AMD EPYC).", "relaxation of the likeliest forms by B3LYP-D4 in C-PCM water, in PySCF, 2 runs (3 to 10 atoms): 17 to 430 s each on 4 vCPUs (AMD EPYC).", "vibrations by B3LYP-D4 in C-PCM water, in PySCF, 2 runs (3 to 10 atoms): 5 to 171 s each on 4 vCPUs (AMD EPYC, Intel Xeon).", "def2-TZVPD single points in PySCF, in four functionals in SMD water, and in ωB97M-V also in C-PCM and a vacuum, 9 runs (3 to 23 atoms): 11 to 1,638 s each on 4 vCPUs (AMD EPYC, Intel Xeon).", "vibrations by B3LYP-D4 in C-PCM water, in PySCF, 6 runs (13 to 26 atoms): 98 to 1,112 s each on 16 vCPUs (AMD EPYC, Intel Xeon).", "a search of outer waters by a learned potential (OrbMol-v2, with a cheap continuum), 8 runs (46 to 62 atoms): 555 to 1,623 s each on 32 vCPUs (AMD EPYC, Intel Xeon).", "relaxation with outer waters by B3LYP-D4 in C-PCM water, in PySCF, 6 runs (46 to 55 atoms): 665 to 1,263 s each on 16 vCPUs (AMD EPYC).", "vibrations with outer waters by B3LYP-D4 in C-PCM water, in PySCF, 16 runs (46 to 56 atoms): 1,742 to 2,884 s each on 32 vCPUs (AMD EPYC, Intel Xeon).", "def2-TZVPD single points in PySCF, in three functionals in SMD water, 6 runs (46 to 55 atoms): 734 to 1,498 s each on 16 vCPUs (AMD EPYC, Intel Xeon).", "a search by a learned potential (OrbMol-v2, with a cheap continuum), with single points and forces by B3LYP-D4 in C-PCM water in PySCF (26 atoms): 1,565 s on 16 vCPUs (AMD EPYC).", "relaxation of the likeliest forms by B3LYP-D4 in C-PCM water, in PySCF (26 atoms): 1,259 s on 16 vCPUs (AMD EPYC).", "def2-TZVPD single points in PySCF, in four functionals in SMD water, and in ωB97M-V also in C-PCM and a vacuum (26 atoms): 1,137 s on 8 vCPUs (Intel Xeon).", "relaxation with outer waters by B3LYP-D4 in C-PCM water, in PySCF, 2 runs (56 to 62 atoms): 1,250 to 1,580 s each on 32 vCPUs (AMD EPYC, Intel Xeon).", "def2-TZVPD single points in PySCF, in three functionals in SMD water, 2 runs (56 to 62 atoms): 1,417 to 1,531 s each on 32 vCPUs (AMD EPYC)."]}